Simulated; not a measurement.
{"formula": "La4SbAsSe2", "space_group": "P2/m", "property": "plasma frequency and Fermi velocity", "method": {"name": "r²SCAN+rVV10", "program": "The DFT code and BoltzTraP2 26.3.1", "known_error": "In our tests on 28 metals, its plasma frequencies missed the measured ones by 13% in the median and were mostly too high, most of all in the magnets Fe and FeSn, at 1.7 and 2.6 times the measured."}, "notes": ["BoltzTraP2 interpolated the bands from 1744 irreducible k-points. The sums over the Fermi surface are at 300 K, without spin–orbit coupling. The plasma frequency is Drude's, unscreened. All electrons are taken to have one mean free path λ, which isn't calculated. Correlations that make electrons heavier are left out."], "structure": {"cell": {"a": 7.588, "b": 4.404, "c": 7.649, "beta": 109.51}, "sites": [["La", "2m", 0.2469, 0, 0.7402], ["La", "2n", 0.2538, 0.5, 0.2603], ["Sb", "1a", 0, 0, 0], ["As", "1f", 0, 0.5, 0.5], ["Se", "1e", 0.5, 0.5, 0], ["Se", "1g", 0.5, 0, 0.5]], "relaxed_in": "r²SCAN+rVV10", "starting_structure": "a calculated one from the Alexandria database"}, "values": {"plasma_frequency_eV": 3.63, "rms_fermi_velocity_1e5_m_per_s": 6.19, "resistivity_times_mean_free_path_1e-16_ohm_m2": 24.1, "lowest_plasma_frequency_eV": 3.43, "highest_plasma_frequency_eV": 3.85, "resistivity_times_mean_free_path_along_best_axis_1e-16_ohm_m2": 21.8, "resistivity_times_mean_free_path_along_worst_axis_1e-16_ohm_m2": 26.6}, "ground_state": {"method": "r²SCAN+rVV10", "program": "dft", "energy_above_hull_meV_per_atom": 17, "magnetic_order": "none"}, "notes_on_the_results": {"notes": ["The plasma frequency is 3.85 eV normal to the bc plane, 3.59 along c and 3.43 along b, with a root mean square of 3.63. On their own k-mesh, these sums have 0.40 states per eV and atom at the Fermi level.", "The resistivity times λ is 21.8 × 10⁻¹⁶ Ω m² at 4° from the normal to the bc plane, 24.4 at 4° from c and 26.6 along b, with a harmonic mean of 24.1."]}, "run_times": {"this_property": ["r²SCAN+rVV10 single point with band energies, 7 runs (8 atoms, 200 k-points): from 16 s (bands at 100 k-points) to 56 s (bands at 1,744 k-points) on 16 vCPUs (AMD EPYC), summing to 3.0 min.", "BoltzTraP2, band interpolation and Boltzmann transport, 4 runs (8 atoms, 4 bands): from 4 s (100 irreducible k-points) to 22 s (1,744 irreducible k-points) on 4 vCPUs (Intel Xeon), summing to 37 s.", "Together these used 50 vCPU-minutes."]}}